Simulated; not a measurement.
{"formula": "RbTlGeI4", "space_group": "I4mm", "property": "electric field gradients and quadrupole couplings", "method": {"name": "r²SCAN+rVV10", "program": "dft", "known_error": "In our tests on 74 crystals, 83 quadrupole couplings of various elements lay typically 10% from the measured ones, and within 25% four times in five, though small ones can be far off."}, "notes": ["The gradients are for atoms at rest. Vzz is the tensor's principal value of largest size. A coupling is the size of eQVzz/h, for the isotope's tabulated quadrupole moment Q (Stone, IAEA, INDC(NDS)-0833, 2021). A site's number counts its element's sites in the structure's order.", "Spin–orbit coupling is left out, which can move the gradients at and beside Tl and I. In our tests it moved some heavy elements' by next to nothing, and Bi's in Bi₂Se₃ by over half.", "We haven't compared a gradient at Tl with measurement, so the known error doesn't cover it.", "The remaining notes are on the crystal's structure and ground state.", "Without spin–orbit coupling, the gap in r²SCAN+rVV10 of a halide of Tl or Pb is typically about 10% too narrow.", "With spin–orbit coupling a gap in r²SCAN+rVV10 is usually too narrow, so it needn't be nearer the real one than the gap without."], "values": {"sites": {"Rb": {"Vzz_1e21_V_per_m2": -0.88, "asymmetry": 0.0, "isotope": "87Rb", "quadrupole_coupling_size_MHz": 2.83, "highest_NQR_line_MHz": 1.42}, "Tl": {"Vzz_1e21_V_per_m2": -14.5, "asymmetry": 0.0}, "Ge": {"Vzz_1e21_V_per_m2": 1.12, "asymmetry": 0.0, "isotope": "73Ge", "quadrupole_coupling_size_MHz": 5.31, "highest_NQR_line_MHz": 0.884}, "I1": {"Vzz_1e21_V_per_m2": 23.2, "asymmetry": 0.0, "Vzz_axis": "along c (along its bonds to Ge and Tl)", "isotope": "127I", "quadrupole_coupling_size_MHz": 385, "highest_NQR_line_MHz": 116}, "I2": {"Vzz_1e21_V_per_m2": 31.0, "asymmetry": 0.0, "Vzz_axis": "along c (towards a neighbouring Ge)", "isotope": "127I", "quadrupole_coupling_size_MHz": 515, "highest_NQR_line_MHz": 154}, "I3": {"Vzz_1e21_V_per_m2": 45.7, "asymmetry": 0.12, "Vzz_axis": "at right angles to c (towards a neighbouring Ge)", "isotope": "127I", "quadrupole_coupling_size_MHz": 761, "highest_NQR_line_MHz": 228}}}, "structure": {"cell": {"a": 5.752, "c": 17.808}, "sites": [["Rb", "2a", 0, 0, 0], ["Tl", "2a", 0, 0, 0.2759], ["Ge", "2a", 0, 0, 0.6421], ["I", "2a", 0, 0, 0.463], ["I", "2a", 0, 0, 0.8023], ["I", "4b", 0, 0.5, 0.1385]], "relaxed_in": "r²SCAN+rVV10", "starting_structure": "a calculated one from the Alexandria database"}, "ground_state": {"method": "r²SCAN+rVV10", "program": "dft", "energy_above_hull_meV_per_atom": 62, "magnetic_order": "none"}, "notes_on_the_results": {"notes": ["By Löwdin's projections, I1's p orbital along the axis of Vzz holds 1.66 electrons, and the two across it 1.92 each on average; I2's p orbital along the axis of Vzz holds 1.62 electrons, and the two across it 1.87 each on average; I3's p orbital along the axis of Vzz holds 1.48 electrons, and the two across it 1.88 each on average. These counts move charge from anions to cations, so they compare only between sites with like neighbours, and to about 0.03 electron. In our tests such counts followed large changes of a gradient, but not always those of about 10%."]}, "run_times": {"this_property": ["r²SCAN+rVV10 single point with electric field gradients (7 atoms, 147 k-points): 32 s on 4 vCPUs (Intel Xeon).", "r²SCAN+rVV10 single point (7 atoms, 147 k-points): 33 s on 4 vCPUs (Intel Xeon).", "Together these used 4.3 vCPU-minutes."]}}